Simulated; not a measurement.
{"formula": "Mg2Ga", "space_group": "P-62c", "property": "vacancy", "of": {"defect": "Ga vacancy", "site": ["Ga", "2b", 0, 0, 0.25], "charge": 0}, "method": {"name": "r²SCAN supercell, relaxed in a fixed cell", "program": "dft", "known_error": "In 25 pure metals the vacancy's energy was 0.3 eV from the measured one on average and up to 1.1 eV off; no alloy or metallic compound was checked, and of magnetic compounds only two oxides, whose O vacancies were 0.3 and 0.9 eV too high."}, "notes": ["It is in a supercell of 54 atoms that repeats every 10.3 Å.", "Its cell was run without spin, so no moment was looked for.", "In the compound the chemical potential of Ga is at most its element's, and wherever it is lower, the vacancy costs less by as much.", "An element's sites are numbered in the order in which the structure lists them."], "values": {"formation_energy_with_its_atom_put_in_its_element_eV": 0.88, "the_same_with_no_atom_moved_eV": 1.18, "element_as": "α-Ga (space group Cmce)", "change_of_net_moment_muB": null}, "structure": {"cell": {"a": 7.718, "c": 6.869}, "sites": [["Mg", "6g", 0.2777, 0, 0], ["Mg", "6h", 0.0219, 0.6269, 0.25], ["Ga", "2b", 0, 0, 0.25], ["Ga", "4f", "1/3", "2/3", 0.5347]], "relaxed_in": "r²SCAN", "starting_structure": "a measured one from the Crystallography Open Database"}, "ground_state": {"method": "r²SCAN", "program": "dft", "energy_above_hull_meV_per_atom": 0, "magnetic_order": "none"}, "notes_on_the_results": {"notes": ["Of the sites that DFT relaxed, the cheapest is Ga1.", "Relaxing moves the nearest atoms: 9 Mg by between 0.24 Å inwards and 0.17 Å outwards.", "A learned potential (PET-OMat) gave DFT its first guesses, and found no other low minimum by pushing the atoms around this vacancy. Also relaxed: Ga2, 0.33 eV higher (its largest move is Ga's 0.11 Å). That comparison is only on the relaxation's coarser k-points."]}, "run_times": {"this_property": ["The learned potential PET-OMat, relaxations of a supercell with a vacancy (53 atoms, 2 defect positions): 57 s on 16 vCPUs (AMD EPYC).", "r²SCAN relaxation in a fixed cell, 3 runs (3×3×3 k-mesh): from 33 s (53 atoms, 4 steps) to 76 s (54 atoms, 4 steps) on 16 vCPUs (AMD EPYC), summing to 2.4 min.", "r²SCAN single point, 4 runs: from 23 s (53 atoms, 3×3×3 k-mesh) to 1.9 min (53 atoms, 175 k-points) on 16 vCPUs (AMD EPYC), summing to 3.9 min.", "r²SCAN single point (18 atoms, 81 k-points): 21 s on 4 vCPUs (AMD EPYC).", "Together these used 1.9 vCPU-hours.", "Its runs, timed or not, include those on the perfect crystal, but not any shared ones behind its element's energy."]}}